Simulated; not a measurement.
{"material": "amorphous Sb₄₈Ge₁₆Te₃₆", "family": "selector and phase-change alloys", "design": {"base": "Sb", "second": "Te", "second_percent": 36, "third": "Ge", "third_percent": 16, "fourth": null, "fourth_percent": 0}, "nominal_atomic_percent": {"Ge": 16.0, "Sb": 48.0, "Te": 36.0}, "method": "A learned potential (a NEP) cooled 6 melts of about 100 atoms (starting temperature 1200 K) at 0.7 to 6.3 K/ps, under 0.3 GPa, and another, PET-MAD, annealed them. r²SCAN+rVV10 then relaxed each glass's atoms and volume at 0 K. The melts were cooled under a load, which was chosen to bring six trial glasses near their measured densities. So fast a quench leaves more disorder than a real glass has, and the composition may really crystallise or unmix. The cells were relaxed in r²SCAN+rVV10 at one k-point, without spin, first by VASP and then more tightly by our DFT code, which moved a cell's atoms by up to 0.74 Å. The density, the neighbours, the spectrum and HSE06's levels are our DFT code's, of the cells as it left them. The moduli, the formation energy and any dielectric constant are VASP's, of the cells as VASP had left them. A cell counts as relaxed if no force is over 0.15 eV/Å. A learned potential proposes how the ions follow a strain or a field, and directions in which it slides are pinned. That can leave one cell's modulus a fifth too high. The moduli are Voigt's averages, an upper bound. Neighbours are counted within 0.4 Å of the sum of their covalent radii but not across four-membered rings, and their means are over the atoms. The mean bond length averages each kind of bond's median. The formation energy is from the elements' crystals and molecules, whose runs had their own cutoff and k-meshes, with no correction. The electrons' responses are plain r²SCAN's. The spectrum is our DFT code's, of independent electrons on a 2×2×2 mesh, with the empty bands raised by HSE06's shift. Tauc's line is fitted where α is 100,000 to 400,000 per cm. The index is at 1550 nm, from that spectrum alone. The index leaves out the defects' absorption, below the Tauc gap or under 0.25 eV in r²SCAN. A nearly gapless cell's index can be a fifth from the others'. In plain r²SCAN the mean gap of the cells is 0.47 eV at Γ, but 0.22 eV on the spectrum's mesh, so a gap at Γ can overstate a cell's band gap.", "check_against_measurements": {"summary": "Against measurements on chalcogenide films and glasses, this method's mean error, and its root-mean-square error in a change, were: density 3% low and 4% (32 cases, and 1 with no value); Young's modulus 14% low and 20% (32 cases); index 7% high and 11% (18 cases); dielectric constant κ 4% high and 24% (8 cases, and 2 with no value); Tauc gap 22% low and 29% (27 cases). Over amorphous materials of all sorts, they were 1% high and 2% for 50 bond lengths, and 1% high and 13% for 53 coordination numbers. Between like materials the Tauc gap did no better than predicting no change. There were too few cases to judge dielectric constant κ. No formation energy or thermal conductivity was compared. The check didn't have our DFT code's relaxation, spectra and levels, so the errors with those are untested.", "properties": {"density": {"bar": "met", "least_change_taken_as_resolved": "10%"}, "Young's modulus": {"bar": "missed, with an error in a change of 20%, against a bar of 13% and 44% for predicting no change", "least_change_taken_as_resolved": "22%"}, "refractive index": {"bar": "missed, with an error in a change of 11%, against a bar of 3.5% and 22% for predicting no change", "least_change_taken_as_resolved": "13%"}, "mean bond length": {"bar": "missed, with an error in a change of 2.7% among films, against a bar of 2% and 22% for predicting no change", "least_change_taken_as_resolved": "4%"}, "mean coordination number": {"bar": "missed, with an error in a change of 13% (15% among films), against a bar of 10% and 69% for predicting no change", "least_change_taken_as_resolved": "17%"}}, "failed": {"Tauc gap, between like materials": "an error in a change of 29%, against a bar of 9% and 24% for predicting no change"}}, "density_g_per_cm3": {"mean": 5.798, "standard_error": 0.018, "cells": 6}, "youngs_modulus_gpa": null, "refractive_index": {"mean": 5.23, "standard_error": 0.084, "cells": 6}, "tauc_gap_ev": {"mean": 0.449, "standard_error": 0.033, "cells": 6}, "mean_coordination": {"mean": 2.923, "standard_error": 0.024, "cells": 6}, "mean_bond_length_angstrom": {"mean": 2.8, "standard_error": 0.005, "cells": 6}, "formation_energy_ev_per_atom": {"mean": 0.074, "standard_error": 0.001, "cells": 6}, "reuss_lower_bound_on_youngs_modulus_gpa": null, "neighbours": {"Ge": {"Ge": {"number": 0.75, "median_distance_angstrom": 2.495}, "Sb": {"number": 1.469, "median_distance_angstrom": 2.704}, "Te": {"number": 1.594, "median_distance_angstrom": 2.659}}, "Sb": {"Ge": {"number": 0.49, "median_distance_angstrom": 2.704}, "Sb": {"number": 1.549, "median_distance_angstrom": 2.902}, "Te": {"number": 1.118, "median_distance_angstrom": 2.872}}, "Te": {"Ge": {"number": 0.708, "median_distance_angstrom": 2.659}, "Sb": {"number": 1.491, "median_distance_angstrom": 2.872}}}, "spectrum": {"note": "Near and below the gap it includes the defect states that so fast a quench leaves. There one cell's transition can dominate, and so coarse a mesh can exaggerate it. Points that those lowest transitions dominate are left out.", "photon_energy_ev": [0.9, 1.4, 1.9, 2.4, 2.9, 3.4], "epsilon_2": [11.136, 17.228, 20.997, 21.879, 20.453, 17.776]}, "each_cells_hse06_gap_between_levels_at_gamma_ev": [0.71, 0.61, 0.59, 0.83, 0.737, 0.426], "hse06_shift_of_the_spectrum_ev": 0.228, "each_cells_refractive_index": [5.502, 4.954, 5.06, 5.236, 5.222, 5.418], "notes_on_the_results": {"why_null": "Values of youngs_modulus_gpa and reuss_lower_bound_on_youngs_modulus_gpa that aren't known to be sound are left out.", "remarks": ["3 of the 6 melts showed Bragg peaks at first, and ended amorphous only when cooled again, faster.", "Cell 1 gave no response to a field. The electrons didn't reach self-consistency.", "Cell 2 gave no response to a field. The electrons didn't reach self-consistency.", "Cell 3 gave no response to a field. As VASP had left it, its gap in r²SCAN is under 0.25 eV, which is too narrow for a finite field.", "HSE06's highest filled and lowest empty levels at Γ may be a defect's.", "HSE06's shift is how much further apart it puts the six levels on each side of the gap, on average, than r²SCAN does.", "Tauc's line is fitted to the cells' mean r²SCAN spectrum of independent electrons, raised by HSE06's shift, where α is 100,000 to 400,000 cm⁻¹.", "The cells that have a spectrum have a mean density of 5.798 g/cm³.", "These cells' mean spectrum absorbs at the index's wavelength (α is about 80,000 cm⁻¹), so that figure is the real part."]}, "run_times": ["melt and quench on a learned NEP in LAMMPS, and an anneal on PET-MAD-S 1.6, 6 runs (100 atoms): 674 to 910 s each on 4 vCPUs (Intel Xeon).", "r²SCAN+rVV10 relaxation in our DFT code, 6 runs (100 atoms): 81 to 171 s each on 8 vCPUs (AMD EPYC).", "r²SCAN optical spectrum and HSE06 levels in our DFT code, 6 runs (100 atoms): 121 to 149 s each on 16 vCPUs (AMD EPYC)."]}